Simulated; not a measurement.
{"formula": "Li2VF5·H2O", "space_group": "P-1", "property": "orbital make-up of the electronic states", "method": {"name": "r²SCAN+U (U = 1 eV on V), with Löwdin's projections of the states", "program": "our DFT code", "known_error": "In our tests on eleven compounds of Cr to Ni, VASP's U, which acts on other orbitals than our DFT code's, gave the d states 1 to 9 points more of the valence edge, in one made the lowest empty state another band's, and moved the d states' centre up by up to 0.4 eV and the anion's p down by up to 0.6 in the five where those were compared, while another choice of orbitals often changes a share by 10 to 60% of itself."}, "notes": ["Our DFT code projects the states on free atoms' orbitals, made orthogonal by Löwdin's method, and our own script averages over energy, so counts and shares are approximate.", "A shell's centre is the mean energy of the middle 80% of its filled states, over all its element's atoms, and its marks are the means around their 10% and 90% points. Its count includes its share of the bonds, so a formally empty shell has one too.", "What a shell has below the lowest energy that is counted, as in the 2s bands of N, O and F, is left out, so its count can be short.", "Energies are from the valence-band top, and states are counted down to −12 eV. A shell may have gaps between its marks, so its centre is a mean and needn't be a level. Weight in a distant band can pull a mark far out, and the centre too.", "The U lowers the filled states of the shell that it acts on and raises the empty ones, so these figures depend on its size.", "The shares of the highest filled and the lowest empty state are means over any states that are degenerate with them. Those within 0.3 eV can differ, since a flatter band nearby can outweigh that state.", "The rest of the states lies in shells that aren't named, such as most elements' outer s, or in no orbital, as between the atoms. Most metals' empty p shells aren't projected on, so their neighbours' counts and shares take in part of that weight.", "The remaining notes are on the crystal's structure and ground state.", "In our tests on five chlorides and bromides, the gap in r²SCAN with a U was up to 1.5 eV too narrow. We have tested no fluoride, whose gap may be several eV too narrow.", "r²SCAN+U can choose the wrong magnetic order, or give one to a crystal that really has none."], "caution": "The crystal's structure or ground state is in some doubt; see the notes after the results.", "values": {"filled_shells": {"V 3d": {"electrons_per_atom": 2.9, "centre_eV": -2.27, "lower_mark_eV": -6.0, "upper_mark_eV": -0.1}, "O 2p": {"electrons_per_atom": 5.0, "centre_eV": -6.09, "lower_mark_eV": -9.4, "upper_mark_eV": -3.5}, "H 1s": {"electrons_per_atom": 0.3, "centre_eV": -8.87, "lower_mark_eV": -9.5, "upper_mark_eV": -6.2}, "F 2p": {"electrons_per_atom": 5.7, "centre_eV": -4.6, "lower_mark_eV": -5.9, "upper_mark_eV": -3.6}}, "shares_within_0.3_eV_of_the_valence_band_top_percent": {"V 3d": 82, "F 2p": 15, "O 2p": 1, "the rest": 1}, "shares_within_0.3_eV_of_the_conduction_band_bottom_percent": {"V 3d": 87, "F 2p": 11, "the rest": 1}, "shares_of_the_highest_filled_state_percent": {"V 3d": 80, "F 2p": 16, "O 2p": 3, "the rest": 1}, "shares_of_the_lowest_empty_state_percent": {"V 3d": 88, "F 2p": 11, "the rest": 1}, "other_spins_edge_below_the_valence_band_top_eV": 3.23, "other_spins_edge_above_the_conduction_band_bottom_eV": 1.25, "top_and_bottom_have_opposite_spins": false}, "structure": {"cell": {"a": 5.199, "b": 5.736, "c": 7.783, "alpha": 86.65, "beta": 86.16, "gamma": 71.24}, "sites": [["Li", "2i", 0.172, 0.2768, 0.0412], ["Li", "2i", 0.2541, 0.1936, 0.4305], ["V", "2i", 0.2959, 0.7366, 0.2507], ["O", "2i", 0.469, 0.6357, 0.7102], ["H", "2i", 0.3123, 0.6699, 0.6376], ["H", "2i", 0.4011, 0.7141, 0.8198], ["F", "2i", 0.0592, 0.6069, 0.1342], ["F", "2i", 0.0915, 0.0929, 0.2238], ["F", "2i", 0.1085, 0.7012, 0.4669], ["F", "2i", 0.4657, 0.151, 0.6276], ["F", "2i", 0.4723, 0.7649, 0.0298]], "relaxed_in": "r²SCAN+U (U = 1 eV on V)", "starting_structure": "a calculated one from the Alexandria database"}, "ground_state": {"method": "r²SCAN+U", "program": "our DFT code", "energy_above_hull_meV_per_atom": 25, "magnetic_order": "ferromagnetic", "kind_of_order_is_decided_in_this_method": false}, "notes_on_the_results": {"notes": ["The remaining notes are on the crystal's structure and ground state.", "Started from a learned potential's guess instead, DFT relaxes the crystal into another form, with space group P-1 and 9.91 Å³ per atom, which is 5 meV per atom lower.", "The magnetic order is undecided, since the lowest states are too close to rank with confidence.", "The electrons with a U may settle in several states, and this is the lowest that a search found in this cell."]}, "run_times": {"this_property": ["Our DFT code, r²SCAN+U single point with density of states (22 atoms, 100 k-points, 770-point k-mesh for the density of states, spin-polarised): 1.9 min on 16 vCPUs (Intel Xeon)."]}}